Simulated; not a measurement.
{"formula": "Ta5Tc4Os", "space_group": "P4/mmm", "property": "optical response and colour of a metal", "method": {"name": "r²SCAN", "program": "dft", "known_error": "In our tests on 21 metals, its reflectance near 633 nm missed the measured one by 4 percentage points in the median, but by 19 to 28 in copper, TiN and AuAl₂, and in an earlier test by 38 in VN."}, "notes": ["The spectrum is that of independent particles, without local fields or spin–orbit coupling. The free electrons' damping isn't calculated, but taken as 0.1 eV. The transitions between bands are smeared by 0.1 eV, and their lifetimes, which would smooth peaks and dips, are left out.", "A reflectance is a flat surface's at normal incidence, and the colour is that of its mirror reflection in daylight. They and ε are means over polarisations. The film is free-standing and has that mean ε, and the sunlight is AM1.5G. The sphere is far smaller than the wavelength, and a value for a range is a mean over photon energy.", "The lowest plasmon is taken as the first energy at which ε₁ rises through zero with an ε₂ under 2, or under 5 if that zero is sharp. The strongest peak of energy loss can lie far higher. Over 8 eV ε₁ often grazes zero, so the plasmon can be many eV wide, and another zero could have counted. Its energy hasn't been tested against measurement."], "values": {"unscreened_plasma_energy_of_free_electrons_eV": 4.47, "least_unscreened_plasma_energy_over_polarisations_eV": 3.71, "polarisation_of_plasmon_and_onset": "across c", "lowest_plasmon_eV": 15.91, "interband_onset_eV": null, "reflectance_percent": {"450 nm": 58, "550 nm": 61, "633 nm": 58, "650 nm": 57}, "permittivity_at_633_nm": {"ε1": 29, "ε2": 33}, "interband_ε2": {"0.5 eV": 37, "0.75 eV": 18, "1 eV": 14, "1.25 eV": 15, "1.5 eV": 18, "2 eV": 35, "3 eV": 28, "5 eV": 19}, "colour_CIELAB": {"L*": 82, "a*": -2, "b*": 2, "C*": 3}, "sunlight_absorbed_by_an_opaque_piece_percent": 44, "daylight_through_a_10_nm_film_percent": 9, "width_of_hyperbolic_range_eV": 0.0, "absorption_of_a_small_sphere_in_water_um2_per_um3": {"400 to 700 nm": 6.7, "700 to 1350 nm": 3.1}, "mean_interband_ε2_from_800_to_2500_nm": 18}, "structure": {"cell": {"a": 3.169, "c": 15.87}, "sites": [["Ta", "1a", 0, 0, 0], ["Ta", "2g", 0, 0, 0.1991], ["Ta", "2g", 0, 0, 0.3972], ["Tc", "2h", 0.5, 0.5, 0.1001], ["Tc", "2h", 0.5, 0.5, 0.3007], ["Os", "1d", 0.5, 0.5, 0.5]], "relaxed_in": "r²SCAN", "starting_structure": "a calculated one from the Open Quantum Materials Database"}, "ground_state": {"method": "r²SCAN", "program": "dft", "energy_above_hull_meV_per_atom": 17, "magnetic_order": "none"}, "notes_on_the_results": {"notes": ["The free electrons' plasma energy is 4.47 eV (4.8 across c and 3.7 along c). The plasmon is given for light polarised across c, where the crystal conducts best. That polarisation's ε₁ first rises through zero at 0.88 eV, but with an ε₂ of 19 that is too damped to count as a plasmon. The lowest zero that is sharp, or has little loss, is the plasmon at 15.91 eV.", "Up to 8 eV, the mean ε₂ of the transitions between bands has a local peak of 41 at 2.2 eV. For light polarised across c, the ε₂ of the transitions between bands is already over 1 at 0.3 eV, the lowest energy that is looked at, so no onset is given. A clear window, in which it stays under 1 just above the plasmon, is looked for only where the plasmon lies under 5 eV.", "Between 0.5 and 5 eV, a small sphere of it in water absorbs with its most prominent peak at 0.90 eV, where its cross-section for each volume is 5.1 μm² per μm³ and ε is 2.2 + 17i for the polarisation that absorbs most. By 5 eV that cross-section has risen further, to 28. The sphere's plasmon needs ε₁ near −3.5 and a small ε₂."]}, "run_times": {"this_property": ["r²SCAN single point with independent-particle optics (10 atoms, 392 k-points, 172 bands, k·p interpolation between the k-points): 3.3 min on 4 vCPUs (Intel Xeon)."]}}